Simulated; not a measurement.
{"formula": "TiNb", "space_group": "P2_1/m", "property": "orbital make-up of the electronic states", "method": {"name": "r²SCAN, with Löwdin's projections of the states", "program": "our DFT code", "known_error": "In our tests on 61 crystals, our DFT code and VASP agreed within 0.05 eV on a centre and 1 point on a share nine times in ten, but another choice of orbitals often changes a share by 10 to 60% of itself, and typically moves a centre by 0.1 eV, or by 0.3 for an early metal's d and 0.7 for a metal's p."}, "notes": ["Our DFT code projects the states on free atoms' orbitals, made orthogonal by Löwdin's method, and our own script averages over energy, so counts and shares are approximate.", "A shell's centre is the mean energy of the middle 80% of its filled states, over all its element's atoms, and its marks are the means around their 10% and 90% points. Its count includes its share of the bonds, so a formally empty shell has one too.", "Energies are from the Fermi level, and states are counted down to −17 eV. A shell may have gaps between its marks, so its centre is a mean and needn't be a level. Weight in a distant band can pull a mark far out, and the centre too.", "Densities of states are of both spins, and are converged to about 5%, except beside narrow peaks and in dips. Those at the Fermi level are averaged over about 0.1 eV, so beside a steep edge they take in its tail.", "The rest of the states lies in shells that aren't named, such as most elements' outer s, or in no orbital, as between the atoms. Most metals' empty p shells aren't projected on, so their neighbours' counts and shares take in part of that weight."], "caution": "The crystal's structure or ground state is in some doubt; see the notes after the results.", "values": {"filled_shells": {"Ti 3d": {"electrons_per_atom": 2.9, "centre_eV": -1.24, "lower_mark_eV": -2.7, "upper_mark_eV": -0.2}, "Nb 4d": {"electrons_per_atom": 4.4, "centre_eV": -1.65, "lower_mark_eV": -3.1, "upper_mark_eV": -0.4}}, "states_at_the_fermi_level_per_eV_per_atom": 1.19, "mean_states_per_eV_per_atom_in_ranges_from_the_fermi_level": {"−1.5 to 0 eV": 1.47, "−0.3 to 0 eV": 1.44, "0 to 0.3 eV": 1.08, "0 to 1.5 eV": 1.04}, "shares_at_the_fermi_level_percent": {"Ti 3d": 50, "Nb 4d": 38, "the rest": 13}, "states_at_the_fermi_level_per_eV_per_atom_of_its_element": {"Ti 3d": 1.18, "Nb 4d": 0.9}}, "structure": {"cell": {"a": 5.717, "b": 4.608, "c": 8.419, "beta": 107.58}, "sites": [["Ti", "2e", 0.0207, 0.25, 0.0857], ["Ti", "2e", 0.1313, 0.25, 0.757], ["Ti", "2e", 0.5228, 0.25, 0.0898], ["Nb", "2e", 0.2865, 0.25, 0.4171], ["Nb", "2e", 0.627, 0.25, 0.7556], ["Nb", "2e", 0.7903, 0.25, 0.4219]], "relaxed_in": "r²SCAN", "starting_structure": "a calculated one from the Open Quantum Materials Database"}, "ground_state": {"method": "r²SCAN", "program": "our DFT code", "energy_above_hull_meV_per_atom": 39, "magnetic_order": "ferrimagnetic", "kind_of_order_is_decided_in_this_method": false}, "notes_on_the_results": {"notes": ["Within 1.5 eV of the Fermi level the density of states, per eV and atom and averaged over about 0.1 eV, is highest (1.72) at −1.30 eV. It stays above half of that from −2.12 to +1.13 eV, which reaches beyond those 1.5 eV. Within 1.5 eV of the Fermi level it is lowest (0.78) at +1.25 eV.", "The remaining notes are on the crystal's structure and ground state.", "DFT often gives a metal weak moments that the real one lacks, so this one's may not be real."]}, "run_times": {"this_property": ["Our DFT code, r²SCAN single point with density of states (12 atoms, 280 k-points, 1,344-point k-mesh for the density of states, spin-polarised): 2.0 min on 16 vCPUs (AMD EPYC)."]}}